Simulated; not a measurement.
{"formula": "CeNiSn2", "space_group": "Cmcm", "property": "magnetic ground state among collinear orders", "method": {"name": "r²SCAN", "program": "dft", "known_error": "On compounds of Ce, Yb and the actinides in our tests, it told rightly whether a magnet has a net moment or is an antiferromagnet in 29 of 41, and gave moments to 30 of 43 that have no magnetic order."}, "notes": ["The moments are spins alone, and a site's is that within a sphere whose radius is about 0.4 of its atom's shortest bond.", "r²SCAN leaves the 4f electron of trivalent Ce at the Fermi level, which can make an insulator a metal. A partly filled 4f shell has several states in r²SCAN, and a calculation can end in one that is up to 0.1 eV per atom above the lowest.", "r²SCAN can give a metal moments that are too large, or that the real one lacks, and can choose the wrong order.", "The moment on Ce is the spin alone, without the orbital moment, which opposes the spin and is usually larger."], "caution": "Some of these results are doubtful; see the notes after them.", "values": {"magnetic_order": "antiferromagnetic", "kind_of_order_is_decided_in_this_method": false, "net_moment_μB_per_formula_unit": 0.0, "site_moments_μB": {"Ce": [1.04, -1.04]}, "list_of_orders": [{"order": "the ground state's order (spins opposed in all of the Ce–Ce pairs at 4.49 Å, all at 4.53 Å, half at 4.61 Å and half at 5.99 Å)", "energy_meV_per_magnetic_atom": -100}, {"order": "spins opposed in none of the Ce–Ce pairs at 4.49 Å, none at 4.53 Å, none at 4.61 Å and all at 5.99 Å", "energy_meV_per_magnetic_atom": -98}, {"order": "spins opposed in all of the Ce–Ce pairs at 4.49 Å, none at 4.53 Å, none at 4.61 Å and half at 5.99 Å", "energy_meV_per_magnetic_atom": -97}, {"order": "spins opposed in all of the Ce–Ce pairs at 4.49 Å, none at 4.53 Å, all at 4.61 Å and half at 5.99 Å", "energy_meV_per_magnetic_atom": -86}, {"order": "parallel spins", "energy_meV_per_magnetic_atom": 0}]}, "structure": {"cell": {"a": 4.49, "b": 18.172, "c": 4.533}, "sites": [["Ce", "4c", 0, 0.1108, 0.25], ["Ni", "4c", 0, 0.3179, 0.25], ["Sn", "4c", 0, 0.4534, 0.25], ["Sn", "4c", 0, 0.7493, 0.25]], "relaxed_in": "r²SCAN", "starting_structure": "a calculated one from the Materials Project"}, "ground_state": {"method": "r²SCAN", "program": "dft", "energy_above_hull_meV_per_atom": 0}, "notes_on_the_results": {"notes": ["By their coarse meshes of k-points, the list's energies can be several meV off.", "The magnetic order is undecided, since the states that were compared may fill their orbitals differently. The values are for the one that ends lowest. Spins are opposed in all of the Ce–Ce pairs at 4.49 Å and in all at 4.53 Å.", "This is the lowest state found from nine collinear starts. The list's distances and energies, per Ce, are from rougher runs with fewer k-points, on the structure relaxed from parallel spins. With the two compared states relaxed and with the full k-points, this state lies 99 meV per Ce below parallel spins. The list leaves out further states, from −84 up.", "In our runs on such 4f spins, the parallel order and the best opposed one mostly lie within a few meV, so a difference this large probably comes from another filling of the 4f orbitals. So the order is in doubt.", "Its bands and formation energy have no values with spin–orbit coupling, since the run with it ended with other moments than the run without, which may or may not be the coupling's doing.", "The sizes of their spin moments in μB with the coupling, and in brackets without it, are: Ce 1.00 (1.04), net 1.04 (0.00) per formula unit."]}}